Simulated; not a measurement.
{"formula": "ZrNi2Al5", "space_group": "I4/mmm", "property": "phonon spectrum", "method": {"name": "harmonic phonons by finite displacements in r²SCAN", "program": "The DFT code for the forces and phonopy 4.13 for the interpolation, with our own scripts for the force constants and sums", "known_error": "In our tests on crystals that r²SCAN makes metals without moments, the entropy at 298 K was typically 2% from the measured one and at worst 13% too low (13 crystals), the highest optical frequency at Γ, without any longitudinal shift, typically 4% and at worst 14% (14), and the zone's boundary wasn't tested."}, "notes": ["The force constants are from frozen waves at 4 distinct wavevectors, on a superlattice that is at least 7 Å across.", "The electrons are smeared by 0.15 eV, which weakens any anomaly that comes from the Fermi surface.", "On a superlattice under 10 Å across the displacements may be off by 5% or more, since it has few of the long waves on which they rest.", "The sums over the modes are given whether or not the crystal survives to each temperature, and leave out anharmonicity, thermal expansion and the electrons' part.", "The k-points can move a metal's low modes far: in our tests a denser mesh raised one by half in one metal, and made a large imaginary one real in another.", "An instability that the Fermi surface causes between the calculated wavevectors could be missed, as could a weak one to a uniform strain.", "The Debye temperature is that of a Debye spectrum with the same mean frequency, and can lie far from the usual one, which rests on the sound waves.", "The dispersion's lines are in the reciprocal axes of the conventional cell, and run from Γ up to the wave that doubles the primitive cell. A point with * is interpolated, which is least sure for the lowest branches, and can make a real mode imaginary. On a superlattice under 10 Å across, a low mode with * can be off by half or more, as one was in our test of HfVGe.", "Wavevectors q are in the reciprocal axes of the conventional cell."], "values": {"has_imaginary_modes": false, "highest_frequency_cm-1": 413, "optical_frequencies_at_gamma_cm-1": [159, 159, 165, 165, 185, 187, 196, 223, 223, 243, 243, 276, 304, 319, 323, 327, 327, 364, 364, 366, 366], "frequencies_at_zone_boundary_cm-1": {"q = (0, 0, 1)": [92, 92, 110, 110, 133, 153, 171, 171, 178, 208, 233, 233, 240, 240, 274, 307, 308, 327, 327, 339, 364, 364, 366, 366], "q = (1/2, 0, 1/2)": [122, 127, 136, 141, 155, 162, 185, 188, 202, 210, 239, 246, 250, 262, 277, 294, 300, 314, 328, 339, 351, 355, 360, 360], "q = (1/2, 1/2, 0)": [146, 161, 163, 165, 169, 170, 172, 172, 182, 183, 185, 197, 280, 286, 293, 296, 305, 312, 313, 325, 344, 351, 408, 413]}, "dispersion_cm-1": {"(ζ, 0, 0)": {"ζ = 0": [0, 0, 0, 159, 159, 165, 165, 185, 187, 196, 223, 223, 243, 243, 276, 304, 319, 323, 327, 327, 364, 364, 366, 366], "ζ = 1/4*": [81, 90, 132, 154, 159, 169, 173, 176, 179, 188, 232, 242, 246, 247, 273, 307, 313, 314, 322, 334, 359, 360, 362, 367], "ζ = 1/2*": [122, 128, 133, 145, 152, 171, 173, 194, 202, 209, 239, 246, 250, 263, 276, 295, 300, 317, 325, 340, 351, 355, 360, 360], "ζ = 3/4*": [104, 104, 117, 141, 165, 167, 170, 184, 191, 201, 237, 240, 241, 244, 280, 293, 310, 314, 334, 336, 358, 361, 362, 365], "ζ = 1": [92, 92, 110, 110, 133, 153, 171, 171, 178, 208, 233, 233, 240, 240, 274, 307, 308, 327, 327, 339, 364, 364, 366, 366]}, "(ζ, ζ, 0)": {"ζ = 0": [0, 0, 0, 159, 159, 165, 165, 185, 187, 196, 223, 223, 243, 243, 276, 304, 319, 323, 327, 327, 364, 364, 366, 366], "ζ = 1/8*": [62, 65, 98, 160, 161, 163, 169, 182, 185, 188, 217, 235, 246, 252, 275, 304, 315, 316, 327, 330, 356, 358, 370, 372], "ζ = 1/4*": [116, 119, 147, 156, 159, 167, 175, 181, 187, 200, 202, 213, 270, 274, 280, 303, 303, 305, 328, 334, 341, 342, 385, 386], "ζ = 3/8*": [147, 155, 159, 161, 161, 170, 176, 182, 183, 186, 192, 193, 277, 292, 295, 299, 304, 306, 309, 329, 344, 344, 402, 404], "ζ = 1/2": [146, 161, 163, 165, 169, 170, 172, 172, 182, 183, 185, 197, 280, 286, 293, 296, 305, 312, 313, 325, 344, 351, 408, 413]}, "(0, 0, ζ)": {"ζ = 0": [0, 0, 0, 159, 159, 165, 165, 185, 187, 196, 223, 223, 243, 243, 276, 304, 319, 323, 327, 327, 364, 364, 366, 366], "ζ = 1/4*": [27, 27, 41, 152, 152, 168, 168, 182, 190, 196, 224, 224, 242, 242, 276, 304, 315, 327, 327, 328, 364, 364, 366, 366], "ζ = 1/2*": [53, 53, 79, 140, 140, 170, 170, 179, 182, 201, 228, 228, 242, 242, 275, 305, 311, 327, 327, 334, 364, 364, 366, 366], "ζ = 3/4*": [77, 77, 112, 123, 123, 167, 171, 171, 178, 206, 231, 231, 241, 241, 275, 306, 308, 327, 327, 338, 364, 364, 366, 366], "ζ = 1": [92, 92, 110, 110, 133, 153, 171, 171, 178, 208, 233, 233, 240, 240, 274, 307, 308, 327, 327, 339, 364, 364, 366, 366]}}, "density_of_states": {"bin_width_cm-1": 25, "percent_of_modes": [0, 0, 1, 1, 3, 8, 14, 14, 6, 5, 4, 10, 11, 12, 6, 4, 1]}, "mean_frequency_cm-1": 245, "mean_frequency_by_element_cm-1": {"Zr": 197, "Ni": 179, "Al": 281}, "debye_temperature_of_the_mean_frequency_K": 470, "widest_gap_cm-1": 0, "zero_point_energy_meV_per_atom": 45.5, "vibrational_free_energy_meV_per_atom": {"50 K": 45, "100 K": 44, "200 K": 33, "298 K": 13, "600 K": -91, "1000 K": -286}, "vibrational_entropy_J_per_K_mol_atoms": {"50 K": 0.9, "100 K": 5.2, "200 K": 15.7, "298 K": 24.0, "600 K": 40.3, "1000 K": 52.8}, "isochoric_heat_capacity_J_per_K_mol_atoms": {"50 K": 2.8, "100 K": 10.6, "200 K": 19.2, "298 K": 22.0, "600 K": 24.2, "1000 K": 24.7}, "isochoric_specific_heat_at_298_K_J_per_g_K": 0.513, "mean_on_site_force_constant_N_per_m": {"Zr": 225, "Ni": 126, "Al": 134}, "rms_displacement_along_one_axis_at_298_K_Å": {"Zr": 0.055, "Ni": 0.074, "Al": 0.074}, "rms_displacement_along_one_axis_at_0_K_Å": {"Zr": 0.032, "Ni": 0.042, "Al": 0.05}, "rms_displacement_by_axis_at_298_K_Å": {"Zr": {"c": 0.056, "perpendicular to c": 0.054}, "Ni": {"c": 0.073, "perpendicular to c": 0.075}, "Al": {"c": 0.078, "perpendicular to c": 0.072}}}, "structure": {"cell": {"a": 3.999, "c": 14.469}, "sites": [["Zr", "2a", 0, 0, 0], ["Ni", "4e", 0, 0, 0.2394], ["Al", "2b", 0, 0, 0.5], ["Al", "8g", 0, 0.5, 0.1483]], "relaxed_in": "r²SCAN", "starting_structure": "a calculated one from the Materials Project"}, "ground_state": {"method": "r²SCAN", "program": "dft", "energy_above_hull_meV_per_atom": 3, "magnetic_order": "none"}, "notes_on_the_results": {"notes": ["The zone's boundary is listed only where a wave doubles the cell. The softest mode there has 65% of its kinetic energy on Ni and 35% on Al, and moves the atoms mostly perpendicular to c. Ni moves furthest.", "The spectrum has no gap wider than 6 cm⁻¹."]}, "run_times": {"this_property": ["r²SCAN single point (8 atoms, 800 k-points): 13 s on 4 vCPUs (Intel Xeon).", "r²SCAN single point, 25 runs: from 19 s (8 atoms, 800 k-points) to 80 s (16 atoms, 400 k-points) on 16 vCPUs, summing to 19 min.", "phonopy, phonon spectrum and thermal properties from given force constants (8 atoms): 2 s on 4 vCPUs (AMD EPYC).", "phonopy, phonon density of states from given force constants (8 atoms): 2 s on 4 vCPUs (AMD EPYC).", "phonopy, phonon dispersion from given force constants (8 atoms): 2 s on 4 vCPUs (AMD EPYC).", "Together these used 5.0 vCPU-hours."]}}